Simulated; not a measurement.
{"formula": "Li2AgSnF8", "space_group": "Cmmm", "property": "Mössbauer parameters", "of": {"nucleus": "119Sn"}, "method": {"name": "r²SCAN", "program": "dft", "known_error": "In our tests its isomer shifts missed 27 measured ones by 0.12 mm/s on average, and its splittings were typically a quarter off, and too large for tin(II)."}, "notes": ["The parameters are for atoms at rest. Velocities are for the γ ray of 23.87 keV. The splitting has the sign of eQVzz, for the excited level's tabulated quadrupole moment Q of −132 mb (Stone, IAEA, INDC(NDS)-0833, 2021).", "The hyperfine field rests on the calculated magnetic order, leaves out its orbital and dipolar parts, and isn't given as a value. At Sb in Pd₂MnSb it was 15% too large (Phys. Rev. C 13, OSTI 7362589).", "The isomer shift is against CaSnO₃ or SnO₂, from the density at the nucleus by a straight line that is fitted to the measured shifts of 27 sites. How well it ranks similar crystals hasn't been tested.", "Spin–orbit coupling is left out, which can move the gradients at and beside Sn. In our tests it moved some heavy elements' by next to nothing, and Bi's in Bi₂Se₃ by over half.", "The gradients are those of the magnetic state, whose order, uneven filling of the orbitals or slight distortion can give a site a gradient or an asymmetry that the structure's symmetry forbids.", "The remaining notes are on the crystal's structure and ground state.", "r²SCAN can choose the wrong magnetic order, or give one to a crystal that really has none."], "caution": "The crystal's structure or ground state is in some doubt; see the notes after the results.", "structure": {"cell": {"a": 6.579, "b": 6.592, "c": 6.763}, "sites": [["Li", "4k", 0, 0, 0.233], ["Ag", "2b", 0.5, 0, 0], ["Sn", "2c", 0.5, 0, 0.5], ["F", "4g", 0.1915, 0, 0], ["F", "4h", 0.2036, 0, 0.5], ["F", "8n", 0, 0.2958, 0.2836]], "relaxed_in": "r²SCAN", "starting_structure": "a calculated one from the Alexandria database"}, "values": {"sites": {"Sn": {"isomer_shift_mm_per_s": -0.28, "quadrupole_splitting_mm_per_s": 0.59, "Vzz_1e21_V_per_m2": -6.52, "asymmetry": 0.73, "Vzz_axis": "along a (towards a neighbouring F)", "contact_hyperfine_field_T": null}}}, "ground_state": {"method": "r²SCAN", "program": "dft", "energy_above_hull_meV_per_atom": 53, "magnetic_order": "antiferromagnetic"}, "notes_on_the_results": {"notes": ["At Sn the calculation gives a contact hyperfine field of zero.", "By Löwdin's projections, Sn's valence shell holds 0.71 s and 1.23 p electrons, of which the p orbital along the axis of Vzz holds 0.41 electrons, and the two across it 0.41 each on average. These counts move charge from anions to cations, so they compare only between sites with like neighbours, and to about 0.03 electron. In our tests an imbalance of under 0.2 electron followed the gradient poorly. In a few test crystals an s electron was worth about +3.6 mm/s of shift, and a p electron −0.4.", "The remaining notes are on the crystal's structure and ground state.", "Without a U, the gap in r²SCAN of a compound with moments on an open d shell can be several times too narrow."]}, "run_times": {"this_property": ["r²SCAN single point with electric field gradients (24 atoms, 128 k-points, spin-polarised): 27 s on 16 vCPUs (Intel Xeon).", "r²SCAN single point (24 atoms, 128 k-points, spin-polarised): 12 s on 16 vCPUs (AMD EPYC).", "Together these used 10 vCPU-minutes."]}}